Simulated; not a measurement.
{"formula": "MnTa2F12", "space_group": "P-1", "property": "magnetic ordering temperature, exchange couplings and magnons", "method": {"name": "r²SCAN+U+rVV10 (U = 1.7 eV on Mn) fit to collinear orders' energies, with a classical Monte Carlo", "program": "The DFT code and UppASD 6.0.2", "known_error": "On oxides and fluorides with a U it was mostly too low, and came within a quarter of the measured ordering temperature for 7 of 9 in our first test but only 1 of 11 in a second, where it gave 0.1 to 2 times the measured one, and it was far too high for a ferromagnetic iodide."}, "notes": ["These values belong to the calculated collinear order, which may well not be the real one, and another order would have others.", "The couplings are from the energies of collinear orders, with the relaxed crystal held. 14 runs were made, in cells of up to 30 atoms. The k-meshes have 24 to 32 points.", "The model leaves out anisotropy, which can hold a collinear order against a small gain.", "The Curie–Weiss temperature is much rougher than an ordering temperature, and can have the wrong sign where couplings compete.", "A coupling's neighbours are the number of such pairs that an atom of its first site has, on average.", "With the same couplings, quantum spins S would have mean-field and Curie–Weiss temperatures (S + 1)/S times as large as these classical ones.", "With a U the couplings and magnons may still be too strong. Classical spins order too low, which can hide that in the temperature.", "The values leave out spin–orbit coupling.", "The remaining notes are on the crystal's structure and ground state.", "In our tests on five chlorides and bromides, the gap in r²SCAN with a U was up to 1.5 eV too narrow. We have tested no fluoride, whose gap may be several eV too narrow.", "With spin–orbit coupling a gap in r²SCAN+U+rVV10 is usually too narrow, so it needn't be nearer the real one than the gap without.", "r²SCAN+U+rVV10 can choose the wrong magnetic order, or give one to a crystal that really has none."], "caution": "Some of these results are doubtful; see the notes after them.", "values": {"curie_temperature_K": null, "mean_field_temperature_K": null, "curie_weiss_temperature_K": -0.091, "model_keeps_the_order": false, "magnon_bandwidth_meV": null, "mean_spins_with_what_they_induce_μB": {"Mn": 5.0}, "chief_couplings": [{"pair": "Mn–Mn", "distance_Å": 4.99, "neighbours": 2, "J_meV": 0.01}, {"pair": "Mn–Mn", "distance_Å": 5.46, "neighbours": 2, "J_meV": -0.01}, {"pair": "Mn–Mn", "distance_Å": 5.52, "neighbours": 2, "J_meV": -0.01}]}, "structure": {"cell": {"a": 4.993, "b": 5.465, "c": 8.732, "alpha": 74.54, "beta": 90.04, "gamma": 63.54}, "sites": [["Mn", "1a", 0, 0, 0], ["Ta", "2i", 0.2586, 0.5183, 0.7255], ["F", "2i", 0.0293, 0.2617, 0.4534], ["F", "2i", 0.0031, 0.7339, 0.8635], ["F", "2i", 0.0648, 0.2718, 0.7965], ["F", "2i", 0.466, 0.7351, 0.0704], ["F", "2i", 0.4478, 0.7472, 0.7086], ["F", "2i", 0.4662, 0.7323, 0.3723]], "relaxed_in": "r²SCAN+U+rVV10 (U = 1.7 eV on Mn)", "starting_structure": "a guess, made by putting other elements into another crystal's structure, and relaxing or resizing it with learned potentials"}, "ground_state": {"method": "r²SCAN+U+rVV10", "program": "dft", "energy_above_hull_meV_per_atom": 0, "magnetic_order": "ferromagnetic", "kind_of_order_is_decided_in_this_method": false}, "notes_on_the_results": {"notes": ["They are fitted to E = −Σ J e·e over pairs of unit vectors, so a positive J favours parallel spins. There are 6 couplings, out to 9.0 Å, which take in those of longer bonds. Of the couplings, 3 are too small to tell from none, and taken as none. The fit has no separate term for one bond within that reach. The fit misses the energies by 0.00 meV per spin, where those energies span 0.05 meV per spin.", "All of one atom's couplings add up to: Mn −0.02 meV.", "Cooled in UppASD, the model ends in a spiral or canted state, 0.05 meV per spin below this order. In that state the Mn–Mn pairs at 5.46 Å that are parallel in this order have a mean cosine of −1.00, and the Mn–Mn pairs at 5.52 Å that are parallel in this order have a mean cosine of −1.00.", "In a classical Monte Carlo (UppASD) the cooled state orders at 0.13 K, against 0.27 K in mean field. Since that state isn't the collinear order that was calculated, neither of its temperatures is given as a value. In one direction its order has next to no stiffness, since its layers or chains are hardly coupled or since couplings cancel, and a lone layer or chain of such spins never quite orders. So the Monte Carlo's figure is only an estimate: the temperature at which the order spreads across the finite sample that was simulated, or across one of its layers. Whether and where the real crystal orders would depend on its anisotropy and on quantum fluctuations, which are left out.", "The remaining notes are on the crystal's structure and ground state.", "The magnetic order is undecided, since the lowest states are too close to rank with confidence."]}, "run_times": {"this_property": ["r²SCAN+U+rVV10 single point, 14 runs (30 atoms, spin-polarised): from 11 s to 18 s (both of those: 24 k-points) on 16 vCPUs, summing to 3.4 min.", "UppASD, classical Heisenberg Monte Carlo temperature scan with the model's ground state (1 spin and 3 couplings per cell, supercells of some thousands of spins): 63 s on 16 vCPUs (AMD EPYC).", "Together these used 71 vCPU-minutes."]}}